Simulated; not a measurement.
{"formula": "Li2CaMnCl6", "space_group": "R3", "property": "Bader charges", "method": {"name": "r²SCAN+U (U = 1.7 eV on Mn), with Bader's analysis of the density", "program": "our DFT code", "known_error": "In our tests on over 100 crystals, our DFT code's and VASP's mean charges of an element differed by 0.01 e in the median, and by about 0.3 e at most, in perchlorates, where our DFT code's match a calculation with all the electrons."}, "notes": ["A Bader charge is not an oxidation state: in a salt it's usually smaller, and in an alloy it also counts how the atoms share the space.", "Our own script averages the atoms' charges, and gives any maximum of the density on a bond between two like atoms of a non-metal or metalloid to those atoms.", "The remaining notes are on the crystal's structure and ground state.", "In our tests on five chlorides and bromides, the gap in r²SCAN with a U was up to 1.5 eV too narrow.", "r²SCAN+U can choose the wrong magnetic order, or give one to a crystal that really has none."], "caution": "The crystal's structure or ground state is in some doubt; see the notes after the results.", "values": {"mean_charges_e": {"Li": 0.92, "Ca": 1.6, "Mn": 1.48, "Cl": -0.82}, "mean_basin_volumes_Å3": {"Li": 3.8, "Ca": 13.2, "Mn": 11.6, "Cl": 31.1}}, "structure": {"cell": {"a": 6.51, "c": 17.919}, "sites": [["Li", "3a", 0, 0, 0], ["Li", "3a", 0, 0, 0.4978], ["Ca", "3a", 0, 0, 0.197], ["Mn", "3a", 0, 0, 0.6942], ["Cl", "9b", 0.0105, 0.3435, 0.7638], ["Cl", "9b", 0.0218, 0.7072, 0.6016]], "relaxed_in": "r²SCAN+U (U = 1.7 eV on Mn)", "starting_structure": "a calculated one from the Alexandria database"}, "ground_state": {"method": "r²SCAN+U", "program": "our DFT code", "energy_above_hull_meV_per_atom": 22, "magnetic_order": "ferromagnetic", "kind_of_order_is_decided_in_this_method": false}, "notes_on_the_results": {"notes": ["The remaining notes are on the crystal's structure and ground state.", "The magnetic order is undecided, since the lowest states are too close to rank with confidence.", "The gap depends on the order: in r²SCAN+U and on the same k-points, another state, with opposed spins and no net moment, has a gap that is 0.06 eV wider."]}, "run_times": {"this_property": ["Our DFT code, r²SCAN+U single point with Bader charges (10 atoms, 6×6×6 k-mesh, spin-polarised): 22 s on 16 vCPUs (Intel Xeon)."]}}